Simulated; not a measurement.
{"formula": "Ca2CrF6", "space_group": "P4_2/mnm", "property": "refractive index and optical absorption", "method": {"name": "r²SCAN+U by independent particles, moved to HSE06's gap, without excitons, local fields, phonons or spin–orbit coupling", "program": "dft", "known_error": "We have no test on magnets, and in our tests on 54 other crystals with direct gaps over 1.2 eV, it missed the refractive index measured below the gap by 3% on average."}, "notes": ["In a magnet one shift for all transitions is crude, and those within an ion's own shell, which colour many such crystals, are missing.", "The onsets share the error of HSE06's gap. In our tests on 44 magnetic insulators of 3d metals, HSE06 missed the measured gap, mostly an edge of absorption, by 0.7 eV on average, and was usually too wide.", "The remaining notes are on the crystal's structure and ground state.", "In our tests on five chlorides and bromides, the gap in r²SCAN with a U was up to 1.5 eV too narrow. We have tested no fluoride, whose gap may be several eV too narrow.", "r²SCAN+U can choose the wrong magnetic order, or give one to a crystal that really has none."], "caution": "Some of these results are doubtful; see the notes after them.", "structure": {"cell": {"a": 4.987, "c": 10.617}, "sites": [["Ca", "4e", 0, 0, 0.3344], ["Cr", "2a", 0, 0, 0], ["F", "4f", 0.285, 0.285, 0], ["F", "8j", 0.3125, 0.3125, 0.3369]], "relaxed_in": "r²SCAN+U (U = 1 eV on Cr)", "starting_structure": "a calculated one from the Alexandria database"}, "values": {"refractive_index_at_long_wavelengths": 1.44, "electronic_permittivity": 2.08, "refractive_index_at_589_nm": 1.45, "refractive_index_at_589_nm_by_polarisation": {"across c": 1.45, "along c": 1.46}, "birefringence_at_long_wavelengths": 0.012, "birefringence_at_589_nm": 0.013, "abbe_number": 82, "onset_of_direct_absorption_at_1_per_μm_eV": 6.48, "onset_above_band_gap_eV": 2.9, "onset_of_direct_absorption_at_10_per_μm_eV": 8.92, "direct_absorption_at_589_nm_per_μm": 0, "efficiency_of_an_ideal_solar_cell_0.5_μm_thick_by_direct_absorption_percent": 0.2}, "ground_state": {"method": "r²SCAN+U", "program": "dft", "energy_above_hull_meV_per_atom": 98, "magnetic_order": "ferromagnetic", "kind_of_order_is_decided_in_this_method": false}, "notes_on_the_results": {"notes": ["Every transition is moved up by 1.76 eV, which makes the least direct gap 3.58 eV, as in HSE06. That is also its band gap.", "The transition across r²SCAN+U's least direct gap, at Γ, is forbidden or nearly so: its Kane energy 2|p|²/m is under 0.01 eV. No transition at that point up to 3.0 eV higher has a mean Kane energy of 1 eV.", "Direct absorption that is under 1 per μm, but can still matter in a thick piece, begins at the least direct gap of 3.58 eV.", "Some polarisation reaches 1 per μm at 3.77 eV, but from 3.86 to 6.45 eV none does, and only at 6.50 eV do they all. By axis, it is first reached at 6.45 eV across c and 3.77 eV along c. In between, the strongest absorption falls back to 0.00 per μm, at 4.03 eV.", "Up to 11 eV, the mean ε₂, smoothed by 0.1 eV, has a peak of 1.0 at 10.6 eV.", "A weaker band lies below the main absorption, and the onset at 1 per μm may be either's.", "The remaining notes are on the crystal's structure and ground state.", "The magnetic order is undecided, since the lowest states are too close to rank with confidence.", "The gap depends on the order: in r²SCAN+U and on the same k-points, another state, with opposed spins and no net moment, has a gap that is 0.06 eV wider."]}, "run_times": {"this_property": ["HSE06 single point with band energies (18 atoms, 36 k-points, bands at 4 k-points, spin-polarised): 28 s on 16 vCPUs (AMD EPYC).", "r²SCAN+U single point with independent-particle optics (18 atoms, 144 k-points, 166 bands, k·p interpolation between the k-points, spin-polarised): 2.1 min on 4 vCPUs (AMD EPYC).", "r²SCAN+U single point with independent-particle optics (18 atoms, 144 k-points, 1 k-point for the optics, 57 empty bands, spin-polarised): 80 s on 4 vCPUs (AMD EPYC).", "Together these used 21 vCPU-minutes."]}}